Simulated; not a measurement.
{"formula": "C14H24Cl12MnN8Nb6", "space_group": "Fm-3m", "property": "relaxed structure and formation energy", "method": {"name": "r²SCAN+rVV10", "program": "dft", "known_error": "On molecular and organic crystals with hydrogen in our tests, none with a Hubbard U, it put 14 formation energies 0.1 eV per atom below their measured enthalpies, and made volumes 5% too small, on average. Its competing phases and elements may have used any of our builds. Put on one zero, their energies agreed within 0.13 meV per atom in nine of ten, but about one magnetic run in fifty ended in another state."}, "notes": ["The hull is built from a list of measured and predicted phases of these elements, in the same method. Most of those were relaxed by a learned potential and then loosely by DFT, which in a few left the potential's cell as it was.", "In our tests the cohesive energies of 22 transition metals missed by 0.4 eV per atom on average, and a compound carries its elements' errors in proportion.", "The formation energy leaves out zero-point energy, which matters with so much hydrogen.", "An organic compound can lie far above the hull and still keep, since its bonds change only over high barriers.", "The groups are judged by their atoms' distances, and leave out bonds to metals.", "A label such as C1 counts that element's sites, in the structure's order.", "Our list of phases has no other structure of this formula, so none was compared.", "Without a U, the gap in r²SCAN+rVV10 of a compound with moments on an open d shell can be several times too narrow.", "r²SCAN+rVV10 can choose the wrong magnetic order, or give one to a crystal that really has none."], "caution": "Some of these results are doubtful; see the notes after them.", "structure": {"cell": {"a": 15.365}, "sites": [["Mn", "4a", 0, 0, 0], ["Nb", "24e", 0.3654, 0, 0], ["C", "24e", 0.219, 0, 0], ["C", "32f", 0.1938, 0.1938, 0.1938], ["N", "8c", 0.25, 0.25, 0.25], ["N", "24e", 0.1435, 0, 0], ["H", "96k", 0.1533, 0.1533, 0.2355], ["Cl", "48i", 0.5, 0.1593, 0.1593]], "relaxed_in": "r²SCAN+rVV10", "before_relaxation": {"source": "a measured one from the Crystallography Open Database", "space_group": "Fm-3m", "cell": {"a": 15.513}, "sites": [["Mn", "4a", 0, 0, 0], ["Nb", "24e", 0.366, 0, 0], ["C", "24e", 0.2196, 0, 0], ["C", "32f", 0.1958, 0.1958, 0.1958], ["N", "8c", 0.25, 0.25, 0.25], ["N", "24e", 0.1447, 0, 0], ["H", "96k", 0.1519, 0.1519, 0.211], ["Cl", "48i", 0.5, 0.1574, 0.1574]]}}, "values": {"formation_energy_eV_per_atom": -0.498, "energy_above_hull_meV_per_atom": 258, "cohesive_energy_eV_per_atom": 4.53, "band_gap_eV": 0.92, "gap_is_direct": true, "least_direct_gap_eV": 0.92, "density_g_per_cm3": 2.46, "volume_Å3_per_atom": 13.95, "magnetic_order": "ferromagnetic", "kind_of_order_is_decided_in_this_method": false, "net_moment_μB_per_formula_unit": 5.0, "covalent_groups_of_non_metals_per_formula_unit": {"CN": 6, "C4H12N": 2}, "dimensions_of_bonding": 3, "is_polar": false, "nearest_neighbours_Å": {"C–H": 1.09, "C–N": 1.16, "Mn–N": 2.21, "Nb–C": 2.25, "Nb–Cl": 2.48}, "neighbours": {"Mn": "6 N at 2.21 Å [MnN₆ octahedron]", "Nb": "1 C at 2.25 Å, 4 Cl at 2.48 Å and 4 Nb at 2.92 Å", "C1": "1 N at 1.16 Å and 1 Nb at 2.25 Å (N–C–Nb 180°)", "C2": "3 H at 1.09 Å and 1 N at 1.50 Å", "N1": "4 C at 1.50 Å", "N2": "1 C at 1.16 Å and 1 Mn at 2.21 Å (C–N–Mn 180°)", "H": "1 C at 1.09 Å", "Cl": "2 Nb at 2.48 Å (72° apart)"}, "lowest_mixture_of_other_formulas": [{"formula": "(NH4)2NbCl6", "space_group": "Fm-3m", "share_of_atoms": 0.352, "formation_energy_eV_per_atom": -0.99, "structure_is_from": "OQMD"}, {"formula": "C", "share_of_atoms": 0.18}, {"formula": "CH4", "space_group": "I-43m", "share_of_atoms": 0.177, "formation_energy_eV_per_atom": -0.258, "structure_is_from": "the Materials Project"}, {"formula": "NH4MnCl3", "space_group": "P2_1/c", "share_of_atoms": 0.139, "formation_energy_eV_per_atom": -1.03, "structure_is_from": "Alexandria"}, {"formula": "NbN", "space_group": "P-6m2", "share_of_atoms": 0.133, "formation_energy_eV_per_atom": -1.411, "structure_is_from": "the Materials Project"}, {"formula": "Nb3Cl8", "space_group": "P-3m1", "share_of_atoms": 0.019, "formation_energy_eV_per_atom": -1.655, "structure_is_from": "the Materials Project"}], "energy_above_that_mixture_meV_per_atom": 258}, "measured": ["Measured at an unlisted temperature: a = 15.513 Å (Inorganic Chemistry, 2003; COD 4312768). The relaxed volume is 2.8% smaller. In the measured cell, the relaxed fractional coordinates put every atom but H within 0.06 Å of its measured place, and every H within 0.39 Å. A measured place of H is often rough, above all where it was found with X-rays, which hardly see H and put it too near the atom that it is bonded to."], "notes_on_the_results": {"notes": ["DFT reaches this structure both by itself and after a learned potential has taken the relaxation's first steps. No distortion of lower symmetry was looked for, except any that an order of spins or orbitals brings, so the crystal may be unstable against one.", "Through its 6 N, Mn shares no corner. Through its 4 Cl, Nb shares corners with 4 Nb (Nb–Cl–Nb 72°). That count leaves out C.", "The formation energy is relative to antiferromagnetic δ-Mn (lower in r²SCAN+rVV10 than its usual form), bcc Nb, graphite, N₂ molecules, H₂ molecules and Cl₂ molecules.", "The magnetic order is undecided, since the lowest states are too close to rank with confidence. The spins lie 10.9 Å or more apart and hardly couple, so they would be paramagnetic at all but the lowest temperatures.", "The band gap is direct, at X. Both edges of the gap belong to the majority spin."]}, "run_times": {"relaxation_and_ground_state": ["The learned potential PET-OMat, first guess at the structure, which DFT may not use (65 atoms): 15 s on 4 vCPUs (AMD EPYC).", "r²SCAN+rVV10 single point, 9 runs (spin-polarised): from 10 s (65 atoms, 16 k-points) to 42 s (130 atoms, 16 k-points, light settings) on 16 vCPUs (AMD EPYC), summing to 3.0 min.", "r²SCAN+rVV10 relaxation, 6 runs (spin-polarised): from 16 s (65 atoms, 3×3×3 k-mesh, 2 steps) to 83 s (130 atoms, 32 k-points, 2 steps) on 16 vCPUs (AMD EPYC), summing to 3.2 min.", "r²SCAN+rVV10 single point with band energies, 3 runs (65 atoms, 4×4×4 k-mesh, spin-polarised): from 34 s (bands at 17 k-points) to 44 s (bands at 22 k-points) on 16 vCPUs (AMD EPYC), summing to 2.0 min.", "r²SCAN+rVV10 single point (65 atoms, 4×4×4 k-mesh, spin-polarised): 80 s on 16 vCPUs (AMD EPYC).", "Together these used 2.5 vCPU-hours."]}}